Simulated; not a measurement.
{"formula": "V2CSb", "space_group": "R-3m", "property": "magnetic ordering temperature, exchange couplings and magnons", "method": {"name": "r²SCAN linear response, with a classical Monte Carlo", "program": "The DFT code and UppASD 6.0.2"}, "notes": ["The spins are turned slightly, with all the electrons free to relax, and the energy is mapped on E = −Σ J e·e over pairs of unit vectors, so a positive J favours parallel spins.", "The Curie–Weiss temperature is much rougher than an ordering temperature, and can have the wrong sign where couplings compete.", "A coupling's neighbours are the number of such pairs that an atom of its first site has, on average.", "The values leave out spin–orbit coupling.", "The remaining notes are on the crystal's structure and ground state.", "r²SCAN can give a metal moments that are too large, or that the real one lacks, and can choose the wrong order."], "caution": "Some of these results are doubtful; see the notes after them.", "values": {"neel_temperature_K": 423, "mean_field_temperature_K": 526, "curie_weiss_temperature_K": -306, "model_keeps_the_order": true, "magnon_bandwidth_meV": 358, "fastest_magnon_speed_km_per_s": 120, "mean_spins_with_what_they_induce_μB": {"V": 0.8}, "chief_couplings": [{"pair": "V–V", "distance_Å": 2.63, "neighbours": 3, "spins": "opposed", "J_meV": -26.2}, {"pair": "V–V", "distance_Å": 3.16, "neighbours": 6, "spins": "parallel", "J_meV": -0.37}, {"pair": "V–V", "distance_Å": 4.12, "neighbours": 3, "spins": "opposed", "J_meV": -8.8}, {"pair": "V–V", "distance_Å": 4.82, "neighbours": 3, "spins": "parallel", "J_meV": 2.3}, {"pair": "V–V", "distance_Å": 5.77, "neighbours": 3, "spins": "parallel", "J_meV": 2.9}, {"pair": "V–V", "distance_Å": 6.58, "neighbours": 6, "spins": "parallel", "J_meV": 1.1}, {"pair": "V–V", "distance_Å": 7.55, "neighbours": 3, "spins": "opposed", "J_meV": -1.5}]}, "structure": {"cell": {"a": 3.164, "c": 19.078}, "sites": [["V", "6c", 0, 0, 0.2836], ["C", "3a", 0, 0, 0], ["Sb", "3b", 0, 0, 0.5]], "relaxed_in": "r²SCAN", "starting_structure": "a calculated one from the Alexandria database"}, "ground_state": {"method": "r²SCAN", "program": "dft", "energy_above_hull_meV_per_atom": 96, "magnetic_order": "antiferromagnetic"}, "notes_on_the_results": {"notes": ["The state that began with all its spins parallel has lost its moments, and lies 23 meV per spin above this order in r²SCAN, which is far less than parallel spins do in the model. So its spins don't follow the model, and none of these values can be relied on.", "In this calculation it is a metal.", "All of one atom's couplings add up to: V +136 meV. In such a sum each counts as positive where it favours this order. The model fades them out between 12 and 24 Å, and each sum is of the faded ones, though the chief couplings are given whole. In the model, parallel spins lie 108 meV per spin above this order, with the structure held.", "In the model this order is stable against every small turn, so no spiral, canting or other order lies lower.", "Moments this small change their size as they turn, which the model leaves out, so the temperatures may be wrong by a factor of two or more.", "The magnons are from linear spin-wave theory without anisotropy. The higher magnons would be broadened by the electrons' spin flips. The model holds these small moments at a fixed size, so its magnons may be far off.", "The response is on a k-mesh of 1,024 points, with a smearing of 0.1 eV.", "A metal's distant couplings converge slowly. In our test on 142 metals of up to 16 atoms, by the force theorem, a k-mesh 1.5 times as fine, with the couplings faded out by 36 Å, changed the mean-field temperature by a median 1%. It changed those stiffnesses and magnon speeds that we would give as values by a median 3%, and one in ten by over 14%, and it reversed the order's stability against small turns in 9 of the metals."]}, "run_times": {"this_property": ["r²SCAN single point (8 atoms, 169 k-points, spin-polarised, light settings): 6 s on 4 vCPUs (AMD EPYC).", "r²SCAN single point with exchange couplings (8 atoms, 1,024 k-points, spin-polarised): 8.3 min on 8 vCPUs (Intel Xeon).", "UppASD, classical Heisenberg Monte Carlo temperature scan with the model's ground state and spin waves (4 spins and 4,208 couplings per cell, supercells of some thousands of spins): 15 min on 4 vCPUs (Intel Xeon).", "Together these used 2.1 vCPU-hours."]}}